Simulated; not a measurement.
{"material": "MgPd on AlN(10-10)", "family": "contacts to nitride semiconductors", "design": {"semiconductor": "AlN", "face": "(10-10)", "contact": "MgPd"}, "name": "MgPd on AlN(10-10)", "semiconductor": "AlN", "semiconductor_face": "(10-10)", "contact": "MgPd", "contact_structure": "relaxed from COD 1538006", "contact_space_group": "Pm-3m", "spin": "none, so any magnetic order is left out", "terminating_element": null, "segregated_element": null, "method": "Periodic cells of alternating semiconductor and contact, each with two interfaces and its own orientation of the contact, which takes the strain. The learned potential PET-MAD chose each cell's endings and arrangement. Our DFT code then relaxed all but the semiconductor's middle in r²SCAN (PAW, 480 eV). A barrier joins r²SCAN's Fermi level to the bulk's HSE06 band edges through the electrostatic potential in that middle, with spin–orbit coupling in the valence edge. It and the interface energy are means of the cell's two interfaces. The interface energy is against the bulk semiconductor and the strained contact, whose strain energy is the learned potential's, at the chemical potentials given, which are in the middle of any range that is left free, and against the pure element for any added atoms. That with no reservoir has each cell at the potentials that favour it least, of those that the two crystals allow. A relaxation has settled once its forces are under 0.12 eV/Å and the next step promises under 0.03 eV, or once they are under 0.35 eV/Å and two steps have gained under 0.03 eV.", "check_against_measurements": {"summary": "This method failed its comparison with measurements on such contacts. Against published electron barriers of 13 contacts on GaN and AlN, it was 1.16 eV off (root mean square), though studies of n-type and p-type layers differ by more than that among themselves. Within one study, the difference between two contacts was 1.00 eV off, which is worse than the 0.42 eV of predicting none. AlGaN₂, BN, most compounds and interface energies are unchecked. That comparison came before the search was made to favour stoichiometric faces, and a rerun of most of its cases was still worse than predicting none. The calculated gaps of GaN and AlN are 3.15 and 5.61 eV, against a measured 3.43 (Liu et al., MRS Proceedings) and 6.02 (Physical Review B 82, 075208, 2010). So these values are this method's, and aren't known to be a real contact's.", "properties": {}}, "notes": ["with one cell, the barrier is that of the arrangement found, and another search could give a different one", "every interface is clean and at 0 K; the search lets the outer 3 to 4 Å of each crystal mix, which for a reactive metal can take up most or all of the contact, as that may be only 11 Å thick", "the search is short and can miss the lowest arrangement, and the barriers have no image lowering or band bending", "the k-mesh is shifted to leave out the zone's centre, so states at a band's very edge aren't sampled; a negative barrier means that the Fermi level lies in the band, and its size is rough", "VASP supplied the band edges' small steps from the k-mesh to the true extrema, and the spin–orbit shift", "in choosing the cells, any more or less N than a stoichiometric face has was priced at whichever end of the semiconductor's range of chemical potentials favours it least"], "electron_barrier_eV": 2.33, "hole_barrier_eV": 3.28, "hse06_band_gap_eV": 5.61, "interface_energy_J_per_m2": 2.05, "interface_energy_with_no_reservoir_J_per_m2": 2.14, "values_are": "means over the cells", "cells_without_a_result": 0, "barrier_standard_error_eV": 0.27, "barrier_standard_error_is": "from the 0.27 eV by which such a contact's cells usually scatter", "chemical_potentials_against_the_elements_eV": {"Al": -1.63, "N": -1.63, "Mg": -0.72, "Pd": -0.72}, "cells": [{"contact_face": "(100)", "contact_strains_percent": [5.1, -1.6], "area_angstrom2": 61.8, "formula": "Al72Mg26N72Pd25", "electron_barrier_eV": 2.33, "hole_barrier_eV": 3.28, "interface_energy_J_per_m2": 2.05, "rough_electron_barriers_at_the_semiconductors_upper_and_lower_faces_from_the_field_in_its_middle_eV": [2.4, 2.26], "k_mesh": [4, 4, 1], "largest_force_eV_per_angstrom": 0.107, "relaxation_settled": true, "thickest_mixed_layer_angstrom": 0.0, "contact_atoms": 51, "contact_atoms_over_3.6_angstrom_from_the_semiconductors": 32, "structure_from_the_learned_potential": {"lattice_angstrom": [[6.212, 0.0, 0.0], [0.0, 9.947, 0.0], [1.537, 4.072, 38.098]], "species": ["Mg", "Mg", "Mg", "Mg", "Mg", "Mg", "Pd", "Pd", "Pd", "Pd", "Pd", "Pd", "Mg", "Mg", "Mg", "Mg", "Al", "Al", "N", "N", "Al", "Al", "N", "N", "N", "N", "N", "N", "Al", "Al", "Al", "Al", "Al", "Al", "Al", "N", "Al", "N", "N", "N", "N", "N", "N", "N", "Al", "Al", "Al", "Al", "Al", "N", "Al", "N", "Al", "N", "Al", "N", "Al", "N", "Al", "N", "Al", "N", "Al", "N", "Al", "N", "Al", "N", "Al", "N", "Al", "N", "Al", "N", "Al", "N", "Al", "N", "Al", "N", "Al", "N", "Al", "N", "Al", "N", "Al", "N", "Al", "N", "Al", "N", "Al", "N", "Al", "N", "Al", "N", "Al", "N", "Al", "N", "Al", "N", "Al", "N", "Al", "N", "Al", "N", "Al", "N", "Al", "N", "Al", "N", "Al", "N", "Al", "N", "Al", "N", "Al", "N", "Al", "N", "Al", "N", "Al", "Al", "Al", "Al", "N", "N", "N", "N", "N", "N", "Al", "N", "Al", "N", "Al", "Al", "Al", "Al", "Al", "N", "Al", "N", "N", "N", "N", "N", "Al", "Al", "Al", "N", "N", "Al", "Mg", "Mg", "Mg", "Mg", "Pd", "Pd", "Pd", "Pd", "Pd", "Pd", "Pd", "Mg", "Mg", "Mg", "Mg", "Mg", "Mg", "Pd", "Pd", "Pd", "Pd", "Pd", "Pd", "Mg", "Mg", "Mg", "Mg", "Mg", "Mg", "Pd", "Pd", "Pd", "Pd", "Pd", "Pd"], "cartesian_positions_angstrom": [[1.568, 5.338, -15.967], [4.674, 5.338, -15.965], [1.568, 8.781, -15.79], [4.674, 8.78, -15.794], [4.677, 2.15, -15.679], [1.571, 2.15, -15.681], [3.117, 6.912, -14.523], [0.011, 6.912, -14.523], [3.12, 4.184, -14.095], [0.015, 4.185, -14.095], [3.12, 0.385, -13.935], [0.013, 0.385, -13.935], [1.56, 8.214, -12.872], [4.666, 8.214, -12.872], [4.671, 2.402, -12.802], [1.565, 2.401, -12.803], [-0.002, 4.894, -11.352], [3.104, 4.894, -11.352], [-0.0, 8.102, -11.243], [3.105, 8.102, -11.243], [-0.0, 0.06, -11.219], [3.106, 0.06, -11.219], [-0.002, 3.003, -11.205], [3.104, 3.003, -11.205], [4.657, 5.545, -10.446], [1.551, 5.545, -10.446], [4.658, 0.618, -10.312], [1.552, 0.618, -10.313], [1.553, 7.453, -10.309], [4.659, 7.453, -10.309], [4.657, 2.5, -10.202], [1.551, 2.5, -10.202], [4.658, 4.993, -8.551], [1.552, 4.993, -8.551], [4.658, 9.938, -8.504], [1.552, 8.039, -8.535], [1.552, 9.938, -8.505], [4.658, 8.039, -8.535], [1.552, 3.102, -8.474], [4.658, 3.102, -8.474], [-0.002, 5.574, -7.663], [3.104, 5.574, -7.663], [3.105, 0.595, -7.63], [-0.001, 0.594, -7.63], [-0.001, 7.466, -7.618], [3.105, 7.466, -7.618], [3.105, 2.496, -7.583], [-0.001, 2.496, -7.583], [3.106, 0.009, -5.817], [3.106, 8.057, -5.842], [3.106, 4.991, -5.83], [3.106, 3.093, -5.825], [6.212, 0.009, -5.817], [6.212, 8.057, -5.842], [6.212, 4.991, -5.83], [6.212, 3.093, -5.825], [1.553, 7.475, -4.931], [1.553, 5.576, -4.931], [1.553, 2.501, -4.931], [1.553, 0.602, -4.931], [4.659, 7.475, -4.931], [4.659, 5.576, -4.931], [4.659, 2.501, -4.931], [4.659, 0.602, -4.931], [4.659, 0.014, -3.138], [4.659, 8.062, -3.138], [4.659, 4.988, -3.138], [4.659, 3.089, -3.138], [1.553, 0.014, -3.138], [1.553, 8.062, -3.138], [1.553, 4.988, -3.138], [1.553, 3.089, -3.138], [3.106, 7.475, -2.242], [3.106, 5.576, -2.242], [3.106, 2.501, -2.242], [3.106, 0.602, -2.242], [6.212, 7.475, -2.242], [6.212, 5.576, -2.242], [6.212, 2.501, -2.242], [6.212, 0.602, -2.242], [6.212, 0.014, -0.448], [6.212, 8.062, -0.448], [6.212, 4.988, -0.448], [6.212, 3.089, -0.448], [3.106, 0.014, -0.448], [3.106, 8.062, -0.448], [3.106, 4.988, -0.448], [3.106, 3.089, -0.448], [4.659, 7.475, 0.448], [4.659, 5.576, 0.448], [4.659, 2.501, 0.448], [4.659, 0.602, 0.448], [1.553, 7.475, 0.448], [1.553, 5.576, 0.448], [1.553, 2.501, 0.448], [1.553, 0.602, 0.448], [1.553, 0.014, 2.242], [1.553, 8.062, 2.242], [1.553, 4.988, 2.242], [1.553, 3.089, 2.242], [4.659, 0.014, 2.242], [4.659, 8.062, 2.242], [4.659, 4.988, 2.242], [4.659, 3.089, 2.242], [6.212, 7.475, 3.138], [6.212, 5.576, 3.138], [6.212, 2.501, 3.138], [6.212, 0.602, 3.138], [3.106, 7.475, 3.138], [3.106, 5.576, 3.138], [3.106, 2.501, 3.138], [3.106, 0.602, 3.138], [3.106, 0.014, 4.931], [3.106, 8.062, 4.931], [3.106, 4.988, 4.931], [3.106, 3.089, 4.931], [6.212, 0.014, 4.931], [6.212, 8.062, 4.931], [6.212, 4.988, 4.931], [6.212, 3.089, 4.931], [1.554, 7.471, 5.822], [1.553, 5.573, 5.842], [1.557, 2.503, 5.822], [1.553, 0.604, 5.828], [4.658, 7.471, 5.822], [4.658, 5.573, 5.842], [4.655, 2.503, 5.822], [4.658, 0.604, 5.828], [4.657, 9.956, 7.593], [1.557, 9.956, 7.593], [1.554, 4.986, 7.622], [4.66, 4.985, 7.622], [4.655, 8.056, 7.637], [1.558, 8.056, 7.637], [4.651, 3.09, 7.638], [1.563, 3.09, 7.638], [6.212, 0.603, 8.484], [3.107, 0.617, 8.493], [6.213, 2.498, 8.488], [6.212, 5.571, 8.534], [6.213, 7.462, 8.513], [3.106, 5.555, 8.549], [3.107, 7.455, 8.524], [3.108, 2.51, 8.541], [0.003, 9.952, 10.232], [3.109, 9.965, 10.235], [0.002, 4.986, 10.312], [0.002, 3.085, 10.297], [3.108, 4.978, 10.332], [6.214, 8.073, 10.331], [3.108, 8.077, 10.344], [3.108, 3.064, 10.447], [1.558, 0.533, 11.227], [4.658, 0.533, 11.228], [1.548, 7.514, 11.246], [4.667, 7.514, 11.246], [1.503, 2.428, 11.258], [1.556, 5.617, 11.273], [4.658, 5.617, 11.273], [4.712, 2.429, 11.26], [3.105, 9.88, 12.885], [6.211, 0.082, 12.888], [3.11, 5.7, 12.941], [0.004, 5.628, 12.943], [0.004, 2.884, 13.261], [1.536, 7.84, 13.986], [4.684, 7.84, 13.987], [4.574, 1.314, 14.704], [1.643, 1.313, 14.706], [4.579, 4.416, 14.765], [1.639, 4.418, 14.767], [6.215, 9.435, 15.909], [6.215, 6.248, 15.927], [3.11, 9.39, 15.95], [3.11, 6.297, 15.958], [6.215, 2.839, 16.196], [3.109, 2.842, 16.279], [1.541, 7.822, 17.563], [1.554, 4.594, 17.67], [1.554, 1.125, 17.66], [4.679, 7.823, 17.563], [4.666, 4.594, 17.67], [4.666, 1.125, 17.66], [0.003, 6.175, 19.168], [0.003, 2.898, 19.196], [0.003, 9.447, 19.139], [3.109, 6.181, 19.163], [3.108, 2.901, 19.218], [3.109, 9.44, 19.136], [1.554, 7.751, 20.688], [1.555, 4.59, 20.79], [1.555, 1.212, 20.653], [4.662, 7.751, 20.688], [4.662, 4.59, 20.79], [4.662, 1.212, 20.653]]}, "structure_relaxed_in_r2scan": {"lattice_angstrom": [[6.212, 0.0, 0.0], [0.0, 9.947, 0.0], [1.551, 3.878, 38.061]], "species": ["Mg", "Mg", "Mg", "Mg", "Mg", "Mg", "Pd", "Pd", "Pd", "Pd", "Pd", "Pd", "Mg", "Mg", "Mg", "Mg", "Al", "Al", "N", "N", "Al", "Al", "N", "N", "N", "N", "N", "N", "Al", "Al", "Al", "Al", "Al", "Al", "Al", "N", "Al", "N", "N", "N", "N", "N", "N", "N", "Al", "Al", "Al", "Al", "Al", "N", "Al", "N", "Al", "N", "Al", "N", "Al", "N", "Al", "N", "Al", "N", "Al", "N", "Al", "N", "Al", "N", "Al", "N", "Al", "N", "Al", "N", "Al", "N", "Al", "N", "Al", "N", "Al", "N", "Al", "N", "Al", "N", "Al", "N", "Al", "N", "Al", "N", "Al", "N", "Al", "N", "Al", "N", "Al", "N", "Al", "N", "Al", "N", "Al", "N", "Al", "N", "Al", "N", "Al", "N", "Al", "N", "Al", "N", "Al", "N", "Al", "N", "Al", "N", "Al", "N", "Al", "N", "Al", "N", "Al", "Al", "Al", "Al", "N", "N", "N", "N", "N", "N", "Al", "N", "Al", "N", "Al", "Al", "Al", "Al", "Al", "N", "Al", "N", "N", "N", "N", "N", "Al", "Al", "Al", "N", "N", "Al", "Mg", "Mg", "Mg", "Mg", "Pd", "Pd", "Pd", "Pd", "Pd", "Pd", "Pd", "Mg", "Mg", "Mg", "Mg", "Mg", "Mg", "Pd", "Pd", "Pd", "Pd", "Pd", "Pd", "Mg", "Mg", "Mg", "Mg", "Mg", "Mg", "Pd", "Pd", "Pd", "Pd", "Pd", "Pd"], "cartesian_positions_angstrom": [[1.557, 5.479, -15.937], [4.663, 5.469, -15.935], [1.557, 8.996, -15.81], [4.663, 9.0, -15.819], [4.663, 2.32, -15.681], [1.557, 2.324, -15.672], [3.115, 7.14, -14.633], [-0.002, 7.14, -14.633], [3.103, 4.42, -13.993], [0.01, 4.42, -13.992], [3.112, 0.476, -13.895], [0.001, 0.476, -13.895], [1.556, 8.248, -12.886], [4.662, 8.253, -12.884], [4.663, 2.546, -12.814], [1.557, 2.538, -12.81], [0.002, 4.894, -11.374], [3.106, 4.894, -11.374], [0.001, 8.115, -11.252], [3.107, 8.115, -11.252], [0.001, 0.089, -11.237], [3.108, 0.089, -11.237], [0.0, 2.999, -11.161], [3.107, 2.999, -11.161], [4.66, 5.548, -10.428], [1.554, 5.548, -10.427], [4.66, 0.612, -10.294], [1.554, 0.612, -10.295], [1.554, 7.454, -10.33], [4.66, 7.453, -10.33], [4.66, 2.492, -10.197], [1.554, 2.492, -10.197], [4.659, 4.994, -8.573], [1.554, 4.995, -8.573], [4.659, 9.934, -8.516], [1.553, 8.039, -8.532], [1.554, 9.935, -8.517], [4.659, 8.038, -8.532], [1.553, 3.102, -8.457], [4.659, 3.102, -8.457], [0.0, 5.572, -7.658], [3.106, 5.572, -7.658], [3.106, 0.593, -7.622], [0.001, 0.593, -7.622], [0.0, 7.463, -7.629], [3.106, 7.463, -7.629], [3.106, 2.498, -7.588], [0.0, 2.498, -7.588], [3.106, 0.008, -5.825], [3.106, 8.057, -5.836], [3.106, 4.991, -5.842], [3.106, 3.092, -5.814], [6.212, 0.008, -5.825], [6.212, 8.057, -5.837], [6.212, 4.991, -5.842], [6.212, 3.092, -5.814], [1.553, 7.475, -4.931], [1.553, 5.576, -4.931], [1.553, 2.501, -4.931], [1.553, 0.602, -4.931], [4.659, 7.475, -4.931], [4.659, 5.576, -4.931], [4.659, 2.501, -4.931], [4.659, 0.602, -4.931], [4.659, 0.014, -3.138], [4.659, 8.062, -3.138], [4.659, 4.988, -3.138], [4.659, 3.089, -3.138], [1.553, 0.014, -3.138], [1.553, 8.062, -3.138], [1.553, 4.988, -3.138], [1.553, 3.089, -3.138], [3.106, 7.475, -2.242], [3.106, 5.576, -2.242], [3.106, 2.501, -2.242], [3.106, 0.602, -2.242], [6.212, 7.475, -2.242], [6.212, 5.576, -2.242], [6.212, 2.501, -2.242], [6.212, 0.602, -2.242], [6.212, 0.014, -0.448], [6.212, 8.062, -0.448], [6.212, 4.988, -0.448], [6.212, 3.089, -0.448], [3.106, 0.014, -0.448], [3.106, 8.062, -0.448], [3.106, 4.988, -0.448], [3.106, 3.089, -0.448], [4.659, 7.475, 0.448], [4.659, 5.576, 0.448], [4.659, 2.501, 0.448], [4.659, 0.602, 0.448], [1.553, 7.475, 0.448], [1.553, 5.576, 0.448], [1.553, 2.501, 0.448], [1.553, 0.602, 0.448], [1.553, 0.014, 2.242], [1.553, 8.062, 2.242], [1.553, 4.988, 2.242], [1.553, 3.089, 2.242], [4.659, 0.014, 2.242], [4.659, 8.062, 2.242], [4.659, 4.988, 2.242], [4.659, 3.089, 2.242], [6.212, 7.475, 3.138], [6.212, 5.576, 3.138], [6.212, 2.501, 3.138], [6.212, 0.602, 3.138], [3.106, 7.475, 3.138], [3.106, 5.576, 3.138], [3.106, 2.501, 3.138], [3.106, 0.602, 3.138], [3.106, 0.014, 4.931], [3.106, 8.062, 4.931], [3.106, 4.988, 4.931], [3.106, 3.089, 4.931], [6.212, 0.014, 4.931], [6.212, 8.062, 4.931], [6.212, 4.988, 4.931], [6.212, 3.089, 4.931], [1.554, 7.473, 5.832], [1.554, 5.576, 5.834], [1.557, 2.505, 5.834], [1.553, 0.606, 5.819], [4.658, 7.473, 5.832], [4.658, 5.576, 5.834], [4.655, 2.505, 5.834], [4.658, 0.606, 5.819], [4.656, 9.963, 7.599], [1.556, 9.963, 7.599], [1.553, 4.991, 7.629], [4.659, 4.991, 7.629], [4.654, 8.062, 7.632], [1.558, 8.062, 7.632], [4.649, 3.096, 7.638], [1.563, 3.096, 7.638], [6.212, 0.612, 8.472], [3.106, 0.626, 8.48], [6.212, 2.507, 8.508], [6.212, 5.578, 8.523], [6.212, 7.469, 8.528], [3.106, 5.562, 8.54], [3.106, 7.463, 8.544], [3.106, 2.519, 8.571], [0.0, 9.965, 10.235], [3.106, 9.98, 10.236], [0.0, 4.999, 10.318], [0.0, 3.099, 10.294], [3.106, 4.987, 10.342], [6.212, 8.085, 10.316], [3.106, 8.092, 10.335], [3.106, 3.074, 10.447], [1.556, 0.548, 11.202], [4.656, 0.548, 11.203], [1.545, 7.538, 11.268], [4.668, 7.538, 11.268], [1.492, 2.44, 11.295], [1.555, 5.635, 11.254], [4.657, 5.635, 11.254], [4.721, 2.44, 11.295], [3.108, 9.892, 12.884], [6.214, 0.095, 12.893], [3.107, 5.709, 12.946], [0.001, 5.64, 12.946], [0.001, 2.882, 13.293], [1.528, 7.854, 13.941], [4.687, 7.854, 13.941], [4.564, 1.286, 14.69], [1.651, 1.286, 14.69], [4.58, 4.444, 14.754], [1.635, 4.444, 14.754], [6.213, 9.448, 15.9], [6.213, 6.236, 15.918], [3.107, 9.381, 15.943], [3.107, 6.304, 15.95], [6.213, 2.838, 16.169], [3.108, 2.841, 16.239], [1.53, 7.828, 17.533], [1.553, 4.574, 17.641], [1.548, 1.132, 17.643], [4.685, 7.828, 17.533], [4.662, 4.574, 17.641], [4.667, 1.132, 17.643], [0.002, 6.16, 19.136], [0.002, 2.895, 19.174], [0.002, 9.444, 19.117], [3.108, 6.174, 19.122], [3.108, 2.894, 19.188], [3.108, 9.436, 19.104], [1.555, 7.748, 20.656], [1.561, 4.591, 20.746], [1.555, 1.177, 20.612], [4.66, 7.748, 20.656], [4.654, 4.591, 20.746], [4.66, 1.177, 20.612]]}}], "notes_on_the_results": {"notes": ["the search could add or remove atoms at the chemical potentials given, as if from a reservoir, and the interface energy includes what that gained; had the two crystals been their only source, with pure elements left over, the same cells would give 2.14 J/m², or less if those elements reacted in turn"]}, "run_times": ["structure search with the learned potential PET-MAD (195 atoms): 715 s on 16 vCPUs (AMD EPYC).", "r²SCAN relaxation in our DFT code (195 atoms): 841 s on 16 vCPUs (Intel Xeon).", "r²SCAN single point in our DFT code (195 atoms): 834 s on 16 vCPUs (AMD EPYC)."]}